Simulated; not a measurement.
{"formula": "YTiAs", "space_group": "I4/mmm", "property": "orbital make-up of the electronic states", "method": {"name": "r²SCAN, with Löwdin's projections of the states", "program": "our DFT code", "known_error": "In our tests on 61 crystals, our DFT code and VASP agreed within 0.05 eV on a centre and 1 point on a share nine times in ten, but another choice of orbitals often changes a share by 10 to 60% of itself, and typically moves a centre by 0.1 eV, or by 0.3 for an early metal's d and 0.7 for a metal's p."}, "notes": ["Our DFT code projects the states on free atoms' orbitals, made orthogonal by Löwdin's method, and our own script averages over energy, so counts and shares are approximate.", "A shell's centre is the mean energy of the middle 80% of its filled states, over all its element's atoms, and its marks are the means around their 10% and 90% points. Its count includes its share of the bonds, so a formally empty shell has one too.", "Energies are from the Fermi level, and states are counted down to −17 eV. A shell may have gaps between its marks, so its centre is a mean and needn't be a level. Weight in a distant band can pull a mark far out, and the centre too.", "Densities of states are of both spins, and are converged to about 5%, except beside narrow peaks and in dips. Those at the Fermi level are averaged over about 0.1 eV, so beside a steep edge they take in its tail.", "The rest of the states lies in shells that aren't named, such as most elements' outer s, or in no orbital, as between the atoms. Most metals' empty p shells aren't projected on, so their neighbours' counts and shares take in part of that weight.", "The d shell of Y is wide enough to take in part of the neighbours' states, so its weight in the filled states and at the Fermi level can be too high.", "The remaining notes are on the crystal's structure and ground state.", "r²SCAN can give a metal moments that are too large, or that the real one lacks, and can choose the wrong order."], "caution": "The crystal's structure or ground state is in some doubt; see the notes after the results.", "structure": {"cell": {"a": 4.007, "c": 15.267}, "sites": [["Y", "4e", 0, 0, 0.1746], ["Ti", "4c", 0, 0.5, 0], ["As", "4e", 0, 0, 0.375]], "relaxed_in": "r²SCAN", "starting_structure": "a calculated one from the Alexandria database"}, "values": {"filled_shells": {"Y 4d": {"electrons_per_atom": 2.3, "centre_eV": -2.03, "lower_mark_eV": null, "upper_mark_eV": -0.2}, "Ti 3d": {"electrons_per_atom": 2.9, "centre_eV": -1.35, "lower_mark_eV": -3.9, "upper_mark_eV": -0.2}, "As 4s": {"electrons_per_atom": 1.5, "centre_eV": -11.51, "lower_mark_eV": -11.9, "upper_mark_eV": -10.5}, "As 4p": {"electrons_per_atom": 3.9, "centre_eV": -3.58, "lower_mark_eV": -4.9, "upper_mark_eV": -2.4}}, "states_at_the_fermi_level_per_eV_per_atom": 0.6, "mean_states_per_eV_per_atom_in_ranges_from_the_fermi_level": {"−1.5 to 0 eV": 0.77, "−0.3 to 0 eV": 0.94, "0 to 0.3 eV": 0.48, "0 to 1.5 eV": 0.59}, "shares_at_the_fermi_level_percent": {"Ti 3d": 47, "Y 4d": 44, "As 4p": 3, "the rest": 6}, "states_at_the_fermi_level_per_eV_per_atom_of_its_element": {"Y 4d": 0.8, "Ti 3d": 0.84, "As 4s": 0.003, "As 4p": 0.047}}, "ground_state": {"method": "r²SCAN", "program": "our DFT code", "energy_above_hull_meV_per_atom": 88, "magnetic_order": "antiferromagnetic"}, "notes_on_the_results": {"notes": ["Part of Y 4d lies far down, among the s bands, which pull its lower mark down to −7.3 eV, so that isn't given as a value.", "Within 1.5 eV of the Fermi level the density of states, per eV and atom and averaged over about 0.1 eV, is highest (1.38) at −0.45 eV. It stays above half of that from −0.83 to −0.03 eV. Within 1.5 eV of the Fermi level it is lowest (0.32) at −1.10 eV.", "The remaining notes are on the crystal's structure and ground state.", "In its magnetic order, a distortion strains the crystal by up to 0.3%, which is averaged out in the structure that is given."]}, "run_times": {"this_property": ["Our DFT code, r²SCAN single point with density of states (12 atoms, 294 k-points, 2,028-point k-mesh for the density of states, spin-polarised): 69 s on 16 vCPUs (AMD EPYC)."]}}